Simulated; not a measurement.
{"formula": "ThSi", "space_group": "Pnma", "property": "surface energy and work function", "of": {"face": "(1 0 1)", "termination": "Th, with Th at 1.18 Å and Si at 1.33 Å beneath it as cut"}, "method": {"name": "r²SCAN on a slab", "program": "dft", "known_error": "In our r²SCAN tests, work functions were 0.2 eV too low on average and up to 0.7 (37 faces of 16 crystals), and five elements' mean surface energies within 21% of measurement; compounds' are untested."}, "notes": ["The surface stress is rough: in our test on one face of a metal, it went from 0.8 to 1.9 N/m with the mesh and the thickness.", "The cut breaks 19.5 Th–Si (3.08 to 3.18 Å) and 19.5 Th–Th (3.78 to 3.83 Å) bonds per nm², for the two new faces together.", "The slab is bare and stoichiometric. A learned potential (PET-OMat) chose its cut and starting positions, from which r²SCAN relaxed it. A reconstruction may have been missed, and no other thickness was tried.", "The values leave out spin–orbit coupling."], "caution": "The crystal's structure or ground state is in some doubt; see the notes after the results.", "values": {"surface_energy_J_per_m2": 1.54, "work_function_eV": 2.68, "tensile_surface_stress_averaged_over_directions_N_per_m": 2.0, "outer_atoms_move_out_from_slab_middle_A": {"Th": -0.29}}, "structure": {"cell": {"a": 7.99, "b": 4.127, "c": 5.917}, "sites": [["Th", "4c", 0.18, 0.25, 0.1236], ["Si", "4c", 0.0379, 0.25, 0.6262]], "relaxed_in": "r²SCAN", "starting_structure": "a measured one from the Crystallography Open Database", "slab": {"atoms": 24, "thickness_A": 14.3, "surface_cell": {"a": 4.13, "b": 9.94, "gamma": 90.0}}}, "ground_state": {"method": "r²SCAN", "program": "dft", "energy_above_hull_meV_per_atom": 0, "magnetic_order": "none"}, "notes_on_the_results": {"notes": ["Another cut of this face gives 1.39 J/m², as the mean of its two sides.", "Another cut of this face gives 1.47 J/m², as the mean of its two sides.", "The remaining notes are on the crystal's structure and ground state.", "Only estimates put some other structures of this formula higher, so one may still be lower. They rest partly on a stored DFT result in the DFT code's r²SCAN, and partly on a structure that a learned potential relaxed, and DFT didn't."]}, "run_times": {"this_property": ["The learned potential PET-OMat, first guess at the structure, which DFT may not use (8 atoms): 9 s on 4 vCPUs (AMD EPYC).", "The learned potential PET-OMat, screening and relaxations of candidate slabs, 3 runs (at most 112 atoms): from 27 s (1 face) to 79 s (13 faces) on 16 vCPUs (Intel Xeon), summing to 2.4 min.", "r²SCAN relaxation in a fixed cell (24 atoms, 45 k-points, cell with vacuum, 5 steps): 69 s on 4 vCPUs (AMD EPYC).", "r²SCAN single point, 2 runs: 19 s (8 atoms, 1,078 k-points) and 2.3 min (24 atoms, 98 k-points, cell with vacuum) on 4 vCPUs.", "r²SCAN relaxation in a fixed cell, 4 runs (cell with vacuum): from 27 s (16 atoms, 63 k-points, 5 steps) to 2.1 min (48 atoms, 18 k-points, 6 steps) on 16 vCPUs (AMD EPYC), summing to 3.7 min.", "r²SCAN single point, 7 runs: from 9 s (8 atoms, 1,260 k-points) to 1.8 min (48 atoms, 42 k-points, cell with vacuum) on 16 vCPUs (AMD EPYC), summing to 4.7 min.", "Together these used 3.1 vCPU-hours.", "These runs were for 5 cuts of its faces together."]}}